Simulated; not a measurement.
{"formula": "CsRb2BAs2", "space_group": "C2/c", "property": "band gap", "method": {"name": "HSE06, without phonons or spin–orbit coupling, but for the values that name the coupling", "program": "dft", "known_error": "In our tests on 150 semiconductors to which it gave 1 to 4 eV, HSE06 missed the measured gap by 0.3 eV on average, and was up to about 1 eV too narrow in ionic ones."}, "notes": ["HSE06's band edges were sought on its k-mesh, at points where the ground state's bands lie at or near their edges, and where its own levels pointed to a narrower gap. So a place that symmetry doesn't fix is usually taken from those bands, and is only rough.", "Coordinates of k are in the reciprocal axes of the conventional cell."], "structure": {"cell": {"a": 9.987, "b": 9.265, "c": 9.821, "beta": 110.89}, "sites": [["Cs", "4e", 0, 0.1579, 0.25], ["Rb", "8f", 0.2094, 0.4477, 0.9832], ["B", "4e", 0, 0.7771, 0.25], ["As", "8f", 0.1234, 0.225, 0.6452]], "relaxed_in": "r²SCAN+rVV10", "starting_structure": "a calculated one, made by putting other elements into a structure from the Materials Project or the Crystallography Open Database and relaxing it with the learned potential PET-OMat"}, "values": {"band_gap_eV": 2.13, "gap_type": "indirect", "valence_top_at": "zone-boundary point k = (1, 0, 0)", "conduction_bottom_at": "Γ", "least_direct_gap_eV": 2.57, "least_direct_gap_at": "near k = (0, 0.71, 0)", "band_gap_with_spin_orbit_eV": 2.1}, "ground_state": {"method": "r²SCAN+rVV10", "program": "dft", "energy_above_hull_meV_per_atom": 1, "band_gap_eV": 1.82, "magnetic_order": "none"}, "notes_on_the_results": {"notes": ["The gap with spin–orbit coupling is HSE06's, less the 0.03 eV that the coupling takes from the gap in r²SCAN on this structure."]}, "run_times": {"this_property": ["HSE06 single point with band energies (12 atoms, 30 k-points, bands at 8 k-points): 25 s on 16 vCPUs (AMD EPYC).", "r²SCAN single point, 2 runs (12 atoms): 8 s (30 k-points) and 18 s (96 k-points) on 4 vCPUs (AMD EPYC).", "r²SCAN single point with band energies (12 atoms, 30 k-points, bands at 78 k-points): 25 s on 16 vCPUs (Intel Xeon).", "r²SCAN single point with band energies, 2 runs (12 atoms, 30 k-points): 13 s (bands at 30 k-points) and 14 s (bands at 18 k-points) on 4 vCPUs (AMD EPYC).", "r²SCAN+SOC single point with band energies (12 atoms, 30 k-points, with a search for the band edges over many further k-points): 18 s on 16 vCPUs (AMD EPYC).", "Together these used 22 vCPU-minutes.", "Of these, the runs added for a study of the band edges with spin–orbit coupling (methods run: r²SCAN, r²SCAN+SOC) used 15 vCPU-minutes.", "A calculation may also rest on runs that weren't added for it."]}}